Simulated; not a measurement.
{"step": "Ni(acac)2* → Ni(acac)* + acac*", "covered_by": "H*, 4 in the cell, or 2.6 a nm²", "abbreviations": {"acac": "acetylacetonate, C5H7O2"}, "face": "NiSi(111)", "about": "Part of a network of reactions for the thermal atomic layer deposition of NiSi on itself. The slab was cut from the crystal at rev-vdW-DF2's lattice (a = 5.156, b = 3.364, c = 5.600 Å), and is 8.2 Å thick, with its lowest 57% of atoms held and Ni and Si outermost. In rev-vdW-DF2 it had the lowest surface energy, by only 1 to 3%, of 39 endings of 9 low-index faces that aren't polar, each in its smallest cell, at chemical potentials midway between those of the film's equilibria with its two neighbouring solids. In rev-vdW-DF2's tests of this slab with Cl, CO and an adatom, a finer k-mesh than the energies' moved an energy of adsorption by up to 0.01 eV (0.8%), a wider cell (where the site was the same) by 0.009 eV (0.7%), and more held layers by 0.03 eV (2.3%), where the percentages are of those energies' mean size.", "method": "Plane-wave PAW DFT in our DFT code. rev-vdW-DF2 made the structures and vibrations, from starts that learned potentials proposed, and r²SCAN+rVV10, optB88-vdW and RPBE are single points on those structures. optB88-vdW is close kin to rev-vdW-DF2, so their agreement shows little. RPBE has no dispersion, so it binds large fragments too weakly, to the slab and to each other. A star marks what is adsorbed. Energies are electronic, with no zero-point energy unless they say so. PET-MAD ran with D3 dispersion. The slab is Ni56Si64, with its lowest 68 atoms held, in a cell of 1.54 nm² by 25 Å, with a dipole correction. Its k-mesh is 2×2 shifted for structures and 3×3 shifted for energies, which are extrapolated from a Gaussian smearing of 0.2 eV. Each energy had a search for lower electronic states. rev-vdW-DF2's also tested for a magnet, and the other methods have spin only where it found one. In a bond or a structure the slab's atoms are marked (s) and the layer's (l), and z is from the slab's highest atom under the layer alone. Atoms count as bonded within 1.22 times the sum of their covalent radii plus 0.1 Å, and hollows of different stacking aren't told apart. Wavenumbers are with the slab held still, so by the reduced mass the stretch of a bond to one of its atoms is too low, by up to about half where that atom is much the lighter. The layer is held still too, so the stretch of a heavy atom's bond to one of its light atoms can be several times too low. The layer's copies are spectators, and whatever the equation names is added to them. Every structure has that same count, which stay whole on the slab but are arranged anew, and its energy is taken against the layer alone, as its own search arranged it, which needn't be the lowest way. What is added can squeeze the spectators into the rest of a small cell, which can cost more than on a wide face at this coverage. Only a metal atom that is added, bare or in a complex, may bond to spectators, and not if one of its ligands is their like. Any other bond to one counts as another species, and so as another step. Whether such a layer would form, or last at a process's temperature, isn't tested here. Each reactant and product is at its lowest found, in a cell of its own with the whole layer. But Ni(acac)2* was sought by landing the free molecule, so a lower form may lie behind a barrier. A path may pass through such a form, and the values still count from the given one.", "the_layer_alone_in_rev-vdW-DF2": {"copies_by_their_bonds": {"H to 1 Si": 4}}, "search": "The learned potential PET-MAD began 32 scans, tried tops in 48 further arrangements of the spectators, and refined the lowest. DFT tried 4 of its lowest paths, and a lower one may exist. Moves between sites, of the spectators too, are taken to be faster than the step.", "known_errors": ["Against 15 barriers of small molecules on Ru, Rh, Ir and NiAl, derived from measurements (three are those of functionals that match molecular beams, one of them RPBE), the mean absolute error was 0.41 eV (46% of the mean size) in rev-vdW-DF2, 0.50 (55%) in r²SCAN+rVV10, 0.35 (39%) in optB88-vdW and 0.16 (18%) in RPBE. On average rev-vdW-DF2 put the 7 from the gas 0.56 eV (77%) too low, the 5 splittings on the surface 0.29 eV (31%) too low and the 3 recombinations 0.28 eV (22%) too high. In rev-vdW-DF2, 29 differences between them of over 0.2 eV (0.87 on average) were 58% off, and 86% had the right sign. So rev-vdW-DF2 missed our pass mark (0.2 eV and 25%, with differences under 50% off and 85% right in sign). RPBE met it. Trends between faces are barely tested. No measured case had a halogen, a precursor or a large ligand, or was on Mo or a silicide.", "In all 26 whole reactions that were checked against tabulated enthalpies (of metal halides, carbonyls and RuO₄), all four methods put the way from the gaseous precursor to the film too far uphill, by a mean 1.6 to 1.9 eV a molecule (47% to 57% of the mean size). Their spread doesn't show this error, and how it's shared among the steps is unknown.", "That check is of clean faces. Among spectators only two values were checked, water's binding among O on Ru and CO's barrier to burning among O on Rh (with 0.44 of a layer, against the measured 0.5), and the mean absolute error was 0.18 eV (20% of the mean size) in rev-vdW-DF2, 0.33 (37%) in r²SCAN+rVV10, 0.18 (21%) in optB88-vdW and 0.27 (30%) in RPBE. These are too few for a pass.", "A lower arrangement may exist. A fragment that is no step's reactant has seldom had such a start.", "Of 161 random states and tops on covered faces, a search twice as long from another seed found one lower by over 0.1 eV for 29 (18%), by 1.12 eV at most, and only a higher one for 25. It found one for 1 of the 2 that had none.", "In 14 random cases with no spin in the narrower cells, VASP's r²SCAN+rVV10 gave the saddles' heights over their two ends within 0.008 eV of this program's on average (1.0% of their mean size), and 0.04 eV at worst."], "outcome": "On the lowest proposed path DFT couldn't converge this step's saddle, so the barrier is only an estimate, which may be too high or too low. The top is no stationary point: DFT relaxed it with its reacting coordinates held where PET-MAD's path was highest, and with springs on any other bond within the adsorbate that was about to part. ", "top_above_the_reactants_eV": {"clean": {"rev-vdW-DF2": 0.05, "r²SCAN+rVV10": -0.23, "optB88-vdW": 0.07, "RPBE": 0.22}}, "top_above_the_free_molecule_eV": {"clean": {"rev-vdW-DF2": -2.42, "r²SCAN+rVV10": -3.09, "optB88-vdW": -2.58, "RPBE": 0.21}}, "entrance": "PET-MAD pressed the molecule through the layer onto the slab and lifted it off in several ways, and DFT relaxed only the highest point of the lowest one or two, with the height of its centre held and springs that keep its bonds from stretching far, which can raise it. A point whose layer then moved by over 0.8 Å is passed over, so the easiest way in may be lower. It lay 3.2 Å from the slab, and at -0.56 eV against the free molecule in rev-vdW-DF2. So no clear barrier over the gas was seen, but the potential may hide one further in.", "in_rev-vdW-DF2": {"apart": {"Ni(acac)2*": "Ni to 1 Ni and 3 Si; C to 1 Si (×2); O to 1 Si (×2)"}, "at_the_top": {"bonds_to_the_slab_Å": {"Ni1–Si(s)": [2.75], "C6–Si(s)": [2.01], "O7–Si(s)": [1.73], "O15–Si(s)": [1.76], "C22–Si(s)": [2.1]}, "own_bonds_Å": {"C2–C6": 1.52, "Ni1–O7": 2.11, "C6–O7": 1.46, "C6–C8": 1.49, "C8–C10": 1.35, "C10–C11": 1.49, "Ni1–O15": 1.96, "C10–O15": 1.41, "C16–C20": 1.5, "Ni1–O21": 1.95, "C20–O21": 1.25, "C20–C22": 1.48, "C22–C24": 1.48, "C24–C25": 1.5, "Ni1–O29": 1.97, "C24–O29": 1.25}, "bader_charge_e": -2.01, "bader_charges_e": {"Ni1": 0.82, "C2": 0.03, "C6": -0.08, "O7": -1.28, "C8": -0.04, "C10": 0.41, "C11": 0.04, "O15": -1.31, "C16": -0.0, "C20": 0.85, "O21": -1.11, "C22": -0.44, "C24": 0.85, "C25": 0.0, "O29": -1.12}, "work_function_eV": {"the_layer_alone": 4.91, "with_it": 3.78}, "moment_of_the_cell_μB": 1.2, "wavenumbers_cm-1": "53 66 73 81 100 111 112 112 123 133 153 163 169 192 203 220 227 241 253 255 272 282 301 358 376 397 424 435 452 488 503 558 570 601 609 665 697 788 812 844 857 889 925 947 971 984 998 1002 1006 1010 1018 1062 1139 1144 1157 1205 1272 1313 1334 1341 1346 1356 1397 1400 1408 1412 1416 1418 1424 1430 1526 1573 1632 2910 2924 2924 2928 2972 2982 2991 2992 2993 3011 3032 3050 3051 3072", "to_the_nearest_spectators_Å": ["H12–H(l) 2.78", "H23–H(l) 3.05", "H17–H(l) 3.64"]}}, "notes": ["Ni(acac)2* is bound differently on the clean face (Ni to 1 Si; C to 1 Si; O to 1 Si (×2)), so the two faces' values are of unlike states.", "On the clean face, the reactants are still whole on both sides of the saddle, so it only changes how they're bound. ", "Where a top lies below the reactants or the products, the barrier is only the rise to the higher of those.", "In RPBE the reactant lies above the free molecule at this structure, so barriers and rates from that state mean little there."], "run_times": ["a search for a fragment's layers with the learned potential PET-MAD (157 atoms): 5,716 s on 16 vCPUs (Intel Xeon).", "anneals by molecular dynamics, and relaxations with a learned potential, and not DFT (124 atoms): 100 s on one shared H100.", "relaxations with a learned potential, and not DFT (124 atoms): 1 s on one shared H100.", "rev-vdW-DF2 relaxation of a slab in our DFT code, 5 runs (124 atoms): 77 to 171 s each on 16 vCPUs (AMD EPYC, Intel Xeon).", "rev-vdW-DF2 single point on a slab in our DFT code, with a search for lower electronic states, 3 runs (124 atoms): 44 to 907 s each on 16 vCPUs (AMD EPYC, Intel Xeon).", "a search for a fragment's poses with the learned potential PET-MAD (149 atoms): 3,573 s on 16 vCPUs (AMD EPYC).", "a search for a step's saddles with the learned potential PET-MAD, 2 runs (149 to 153 atoms): 3,858 to 4,049 s each on 16 vCPUs (AMD EPYC).", "a search for a fragment's poses among spectators with the learned potential PET-MAD (153 atoms): 1,993 s on 16 vCPUs (Intel Xeon).", "rev-vdW-DF2 search for a saddle and its ends in our DFT code, with the learned potential PET-MAD choosing the steps (153 atoms): 11,104 s on 16 vCPUs (Intel Xeon).", "r²SCAN+rVV10 single point on a slab in our DFT code, with a search for lower electronic states (124 atoms): 222 s on 16 vCPUs (AMD EPYC).", "optB88-vdW single point on a slab in our DFT code, with a search for lower electronic states (124 atoms): 89 s on 16 vCPUs (Intel Xeon).", "RPBE single point on a slab in our DFT code, with a search for lower electronic states (124 atoms): 52 s on 16 vCPUs (AMD EPYC).", "rev-vdW-DF2 single point on a slab in our DFT code, with a search for lower electronic states (153 atoms): 236 s on 32 vCPUs (AMD EPYC).", "r²SCAN+rVV10 single point on a slab in our DFT code, with a search for lower electronic states (153 atoms): 455 s on 32 vCPUs (AMD EPYC).", "optB88-vdW single point on a slab in our DFT code, with a search for lower electronic states (153 atoms): 744 s on 32 vCPUs (Intel Xeon).", "RPBE single point on a slab in our DFT code, with a search for lower electronic states (153 atoms): 272 s on 32 vCPUs (Intel Xeon).", "rev-vdW-DF2 force constants of an adsorbate by finite differences in our DFT code, 5 runs (153 atoms): 1,501 to 2,637 s each on 16 vCPUs (AMD EPYC, Intel Xeon)."]}